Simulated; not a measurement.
{"material": "amorphous La₈₀Mg₁₂Sr₈ oxynitride with 6% N", "nominal_atomic_percent": {"La": 33.91, "Mg": 5.09, "N": 3.46, "O": 54.16, "Sr": 3.39}, "how_its_cells_were_made": "The learned potential PET-MAD-S 1.6 cooled 6 melts of about 98 atoms (starting temperature 3300 to 4100 K) at 72 to 270 K/ps, with its pressure corrected to DFT's, to 45% of their starting temperature, and then to 300 K in a few ps. VASP, in r²SCAN+rVV10 without spin, then relaxed each glass's atoms and volume at 0 K. Springs kept the hot anions from pairing. So fast a quench leaves more disorder than a real glass has, and the composition may really crystallise or unmix.", "cell": "Number 1 of 6. One cell's values scatter about the glass's.", "atoms_in_the_cell": {"La": 33, "Mg": 5, "N": 3, "O": 53, "Sr": 3}, "structure": {"method": "A learned potential's quench, last relaxed in r²SCAN+rVV10 by our DFT code.", "cubic_cell_side_angstrom": 11.758, "positions_angstrom": {"La": [[0.36, 6.17, 6.51], [4.42, 0.14, 6.75], [2.73, 6.48, 1.05], [7.64, 2.86, 0.68], [0.39, 4.41, 3.67], [0.54, 8.3, 3.4], [6.59, 9.55, 7.45], [4.25, 9.48, 3.89], [6.32, 6.1, 6.41], [9.99, 11.75, 10.93], [1.43, 5.27, 9.66], [0.46, 10.65, 6.09], [6.42, 5.72, 10.09], [0.55, 2.83, 0.52], [3.98, 2.79, 10.79], [8.29, 8.61, 4.24], [1.86, 0.45, 9.37], [8.45, 4.0, 4.21], [6.66, 10.99, 1.83], [2.04, 1.08, 4.36], [10.31, 0.81, 3.31], [9.84, 8.66, 7.65], [0.35, 8.85, 10.43], [4.21, 8.8, 10.46], [7.7, 8.63, 10.88], [6.25, 6.35, 2.1], [6.88, 2.76, 8.14], [3.48, 3.66, 7.07], [9.22, 0.31, 7.72], [0.09, 2.57, 7.15], [1.95, 11.06, 1.3], [4.63, 3.3, 3.47], [10.08, 6.12, 1.13]], "Mg": [[3.58, 6.18, 4.59], [10.24, 6.11, 9.65], [9.38, 4.53, 7.23], [9.84, 9.77, 1.63], [7.54, 0.07, 5.22]], "N": [[6.13, 7.95, 9.14], [6.9, 0.5, 7.27], [0.95, 2.26, 2.72]], "O": [[11.43, 10.32, 0.59], [1.69, 6.62, 4.62], [11.15, 4.94, 11.09], [11.49, 1.42, 9.61], [6.59, 3.86, 2.55], [2.72, 10.07, 5.62], [2.19, 3.15, 9.06], [1.88, 0.75, 7.02], [10.5, 4.65, 5.51], [2.52, 8.78, 2.11], [7.55, 6.27, 4.08], [11.51, 10.33, 8.5], [0.45, 10.84, 3.58], [8.37, 10.09, 9.12], [11.35, 8.4, 5.77], [2.41, 5.86, 7.55], [4.49, 1.55, 8.84], [5.78, 10.04, 11.58], [2.21, 10.29, 10.75], [6.3, 3.39, 10.61], [4.31, 10.13, 8.34], [11.17, 0.94, 5.57], [4.99, 6.83, 0.05], [4.11, 1.96, 5.3], [8.59, 5.29, 8.95], [7.6, 4.22, 6.37], [7.98, 7.83, 6.51], [8.96, 10.43, 6.08], [4.61, 7.64, 5.45], [10.04, 1.71, 0.7], [7.8, 5.63, 0.43], [4.66, 4.71, 5.27], [6.11, 1.23, 0.72], [2.25, 1.32, 11.59], [1.54, 3.53, 5.58], [9.4, 2.59, 7.63], [8.47, 10.42, 0.37], [5.35, 4.66, 8.2], [9.91, 7.7, 10.87], [2.47, 4.35, 11.72], [6.43, 8.71, 2.66], [0.55, 6.23, 2.03], [8.31, 1.35, 9.99], [8.27, 1.57, 4.11], [3.56, 11.59, 2.93], [6.02, 10.57, 5.0], [2.15, 7.37, 10.62], [11.24, 4.62, 8.26], [4.03, 5.53, 2.76], [8.82, 10.72, 3.04], [11.53, 7.27, 8.62], [10.03, 8.08, 2.57], [10.1, 4.16, 2.5]], "Sr": [[9.86, 3.23, 9.92], [6.24, 0.16, 10.11], [3.14, 8.23, 7.19]]}}, "density": {"method": "The volume that VASP's r²SCAN+rVV10 gave after the learned potential's quench.", "known_error": "It was 4% from the measured density (root mean square) in 45 oxide glasses and dense films.", "g_per_cm3": 5.98}, "thermal_conductivity": {"method": "Calculated by the harmonic theory of Allen and Feldman, in r²SCAN+rVV10 without spin, by our plane-wave PAW DFT code. That relaxed the cell's atoms again at its volume, to 0.003 eV/Å, and found its force constants by perturbation theory, at 500 eV and Γ. They were interpolated to 4×4×4 wavevectors, with the long-ranged forces of the Born charges. A mode's diffusivity sums its couplings to the others by the heat flux, and we gave that sum's delta function a Gaussian's standard deviation of 0.83 meV, which is four spacings of the lower half of the modes. The modes have Bose–Einstein statistics, and the structure is frozen at every temperature. Anharmonicity, the long free paths of sound waves, any electrons' heat and a film's interfaces are left out.", "known_error": "It usually reads low, and it failed its check on films. For about 55 bulk oxide glasses at room temperature, it gave a median 0.8 of the measured value, and 0.65 to 1.1 for eight in ten. About a quarter of those were measured as diffusivities, which we multiplied by our own heat capacities. For 19 oxide and nitride films the median was 0.8 too, but that range was 0.5 to 1.6, and it predicted the changes between one laboratory's films no better than assuming none. In–Zn and In–Ga–Zn oxides read 0.45 to 0.75, and no oxide of Hf or Zr could be checked. Other temperatures are nearly unchecked, and the cold values can be much lower still, as Si₃N₄'s was at 100 K.", "cautions": ["Some of these results are doubtful; see the notes after them."], "at_300_k_w_per_m_k": 0.745, "along_x_y_and_z_at_300_k_w_per_m_k": [0.694, 0.76, 0.781], "by_temperature_w_per_m_k": {"100 K": 0.444, "150 K": 0.576, "200 K": 0.658, "250 K": 0.711, "300 K": 0.745, "400 K": 0.784, "500 K": 0.804, "600 K": 0.816}, "notes_on_the_results": {"cautions": ["In this cell, some interpolated modes away from Γ are imaginary, and are left out."]}}, "dielectric_response": {"method": "Perturbation theory in r²SCAN+rVV10 by our DFT code, on a shifted 2×2×2 mesh, with the ions' part from the harmonic modes at Γ. One soft mode can dominate that part in a cell.", "known_error": "These weren't themselves checked against measurements. In 356 oxide cells both constants were a median 2% above those of a method in VASP, whose static constant erred by about 25% against measured oxides. That one was 1.6 to 1.8 times too high for five of nine films with much La or Zr, and only 0.4 to 0.6 of the four highest measured constants, those of Nb₂O₅, SrTa₂O₆, LaLuO₃ and a bismuth borate.", "electronic_dielectric_constant": 4.42, "static_dielectric_constant": 31.0, "mean_born_charges_e": {"La": 4.01, "Mg": 1.95, "N": -3.33, "O": -2.63, "Sr": 2.46}}, "notes_on_the_results": {"remarks": ["2 of the 6 melts showed Bragg peaks at first, and ended amorphous only when cooled again, faster."]}, "run_times": ["r²SCAN+rVV10 relaxation, perturbation theory with a field and Allen–Feldman sums in our DFT code (97 atoms): 747 s on 16 vCPUs (AMD EPYC)."]}